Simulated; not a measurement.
{"step": "CoCl2* → CoCl* + Cl*", "covered_by": "Co*, 6 in the cell, or 5.4 a nm²", "face": "CoSi₂(111)", "about": "Part of a network of reactions for the thermal atomic layer deposition of CoSi2 on itself. The slab was cut from the crystal at rev-vdW-DF2's lattice (a = 5.349 Å), and is 10.7 Å thick, with its lowest 50% of atoms held and Si outermost. In rev-vdW-DF2 it had the lowest surface energy of 18 endings of 9 low-index faces that aren't polar, each in its smallest cell, at chemical potentials midway between those of the film's equilibria with its two neighbouring solids. In rev-vdW-DF2's tests of this slab with Cl, CO and an adatom, a finer k-mesh than the energies' moved an energy of adsorption by up to 0.02 eV (1.6%), a wider cell (where the site was the same) by 0.01 eV (1.2%), and more held layers by 0.09 eV (7.5%), where the percentages are of those energies' mean size.", "method": "Plane-wave PAW DFT in our DFT code. rev-vdW-DF2 made the structures and vibrations, from starts that learned potentials proposed, and r²SCAN+rVV10, optB88-vdW and RPBE are single points on those structures. optB88-vdW is close kin to rev-vdW-DF2, so their agreement shows little. RPBE has no dispersion, so it binds large fragments too weakly, to the slab and to each other. A star marks what is adsorbed. Energies are electronic, with no zero-point energy unless they say so. PET-MAD ran with D3 dispersion. The slab is Co36Si72, with its lowest 54 atoms held, in a cell of 1.12 nm² by 27.5 Å, with a dipole correction. Its k-mesh is 2×2 shifted for structures and 3×3 shifted for energies, which are extrapolated from a Gaussian smearing of 0.2 eV. Each energy had a search for lower electronic states. rev-vdW-DF2's also tested for a magnet, and the other methods have spin only where it found one. But r²SCAN+rVV10, which favours magnets, was tried with spin on this layer in any case. In a bond or a structure the slab's atoms are marked (s) and the layer's (l), and z is from the slab's highest atom under the layer alone. Atoms count as bonded within 1.22 times the sum of their covalent radii plus 0.1 Å, and hollows of different stacking aren't told apart. Wavenumbers are with the slab held still, so by the reduced mass the stretch of a bond to one of its atoms is too low, by up to about half where that atom is much the lighter. The layer is held still too, so the stretch of a heavy atom's bond to one of its light atoms can be several times too low. The layer serves as the surface. Its atoms stay near their places in the lowest arrangement found in which all touch the slab, and none of the slab's moves by over about 1.8 Å. Each energy is taken against that layer alone. Whatever the equation names is added to the whole layer. Whether such a layer would form, or last at a process's temperature, isn't tested here. Each reactant and product is at its lowest found, in a cell of its own with the whole layer.", "the_layer_alone_in_rev-vdW-DF2": {"copies_by_their_bonds": {"Co to 3 Co and 4 Si": 6}}, "search": "The learned potential PET-MAD began 18 scans and 40 guesses with the bonds half made, and refined the lowest. DFT tried 3 of its lowest paths, and a lower one may exist. Moves between sites are taken to be faster than the step.", "known_errors": ["Against 15 barriers of small molecules on Ru, Rh, Ir and NiAl, derived from measurements (three are those of functionals that match molecular beams, one of them RPBE), the mean absolute error was 0.41 eV (46% of the mean size) in rev-vdW-DF2, 0.50 (55%) in r²SCAN+rVV10, 0.35 (39%) in optB88-vdW and 0.16 (18%) in RPBE. On average rev-vdW-DF2 put the 7 from the gas 0.56 eV (77%) too low, the 5 splittings on the surface 0.29 eV (31%) too low and the 3 recombinations 0.28 eV (22%) too high. In rev-vdW-DF2, 29 differences between them of over 0.2 eV (0.87 on average) were 58% off, and 86% had the right sign. So rev-vdW-DF2 missed our pass mark (0.2 eV and 25%, with differences under 50% off and 85% right in sign). RPBE met it. Trends between faces are barely tested. No measured case had a halogen, a precursor or a large ligand, or was on Mo or a silicide.", "In all 26 whole reactions that were checked against tabulated enthalpies (of metal halides, carbonyls and RuO₄), all four methods put the way from the gaseous precursor to the film too far uphill, by a mean 1.6 to 1.9 eV a molecule (47% to 57% of the mean size). Their spread doesn't show this error, and how it's shared among the steps is unknown.", "That check is of clean faces. Among spectators only two values were checked, water's binding among O on Ru and CO's barrier to burning among O on Rh (with 0.44 of a layer, against the measured 0.5), and the mean absolute error was 0.18 eV (20% of the mean size) in rev-vdW-DF2, 0.33 (37%) in r²SCAN+rVV10, 0.18 (21%) in optB88-vdW and 0.27 (30%) in RPBE. These are too few for a pass.", "A lower arrangement may exist. A fragment that is no step's reactant has seldom had such a start.", "Of 161 random states and tops on covered faces, a search twice as long from another seed found one lower by over 0.1 eV for 29 (18%), by 1.12 eV at most, and only a higher one for 25. It found one for 1 of the 2 that had none.", "In 14 random cases with no spin in the narrower cells, VASP's r²SCAN+rVV10 gave the saddles' heights over their two ends within 0.008 eV of this program's on average (1.0% of their mean size), and 0.04 eV at worst."], "outcome": "The top is a saddle that was converged on DFT's forces, with a negative curvature along its mode. DFT relaxations from its two sides gave the structures before and after it. Those could stop at 0.05 eV/Å, so either may be a shelf and no true minimum.", "top_above_the_reactants_eV": {"covered": {"rev-vdW-DF2": 0.48, "r²SCAN+rVV10": 0.59, "optB88-vdW": 0.44, "RPBE": 0.45, "range": "0.15 eV, 31% of their mean size (0.15 eV without RPBE)"}, "clean": {"rev-vdW-DF2": 0.24, "r²SCAN+rVV10": 0.3, "optB88-vdW": 0.26, "RPBE": 0.31}}, "top_above_the_free_molecule_eV": {"covered": {"rev-vdW-DF2": -3.51, "r²SCAN+rVV10": -3.25, "optB88-vdW": -3.39, "RPBE": -2.4, "range": "1.11 eV, 35% of their mean size (0.26 eV without RPBE)", "signs": "agree"}, "clean": {"rev-vdW-DF2": -3.31, "r²SCAN+rVV10": -2.69, "optB88-vdW": -3.11, "RPBE": -2.06}}, "top_above_the_products_eV": {"covered": {"rev-vdW-DF2": 0.28, "r²SCAN+rVV10": 0.22, "optB88-vdW": 0.27, "RPBE": 0.21, "range": "0.07 eV, 29% of their mean size (0.06 eV without RPBE)"}, "clean": {"rev-vdW-DF2": 0.3, "r²SCAN+rVV10": 0.37, "optB88-vdW": 0.3, "RPBE": 0.36}}, "reaction_energy_eV": {"covered": {"rev-vdW-DF2": 0.2, "r²SCAN+rVV10": 0.37, "optB88-vdW": 0.17, "RPBE": 0.24, "range": "0.20 eV, 82% of their mean size (0.20 eV without RPBE)", "signs": "agree"}, "clean": {"rev-vdW-DF2": -0.06, "r²SCAN+rVV10": -0.07, "optB88-vdW": -0.04, "RPBE": -0.05}}, "rise_of_the_top_from_the_clean_face_eV": {"rev-vdW-DF2": -0.19, "r²SCAN+rVV10": -0.56, "optB88-vdW": -0.28, "RPBE": -0.34, "range": "0.37 eV, 108% of their mean size (0.37 eV without RPBE)", "signs": "agree"}, "rates": {"about": "By transition-state theory, at kT/h over the highest in free energy of the top and the two sides, with no tunnelling, diffusion or count of equivalent paths. Where two fragments meet, a constant is per site, and is to be multiplied by both coverages. The adsorbate's atoms vibrate harmonically on a rigid slab, with imaginary modes and those under 50 cm⁻¹ raised to that, which understates the entropy of what is loosely bound. They leave out the layer's own vibrations and the entropy of its arrangements.", "°C": [200, 300, 400], "forward": {"rev-vdW-DF2_zero_point_change_to_the_top_eV": -0.01, "rev-vdW-DF2_prefactor_over_the_top_at_300_°C_per_s": "3.7e+12", "log10_rate_constant_per_s": {"rev-vdW-DF2": [7.6, 8.5, 9.1], "r²SCAN+rVV10": [6.4, 7.5, 8.2], "optB88-vdW": [8.0, 8.8, 9.4], "RPBE": [7.9, 8.7, 9.3], "range": [1.6, 1.3, 1.2], "range_without_RPBE": [1.6, 1.3, 1.2]}}, "backward": {"rev-vdW-DF2_zero_point_change_to_the_top_eV": -0.01, "rev-vdW-DF2_prefactor_over_the_top_at_300_°C_per_s": "3.3e+12", "log10_rate_constant_per_s": {"rev-vdW-DF2": [9.6, 10.1, 10.5], "r²SCAN+rVV10": [10.2, 10.6, 10.9], "optB88-vdW": [9.7, 10.2, 10.6], "RPBE": [10.4, 10.7, 11.0], "range": [0.8, 0.6, 0.5], "range_without_RPBE": [0.6, 0.5, 0.4]}}, "from_the_gas": {"about": "Of an ideal gas that is trapped at every collision, and then either leaves or takes this step, on 15 sites a nm².", "collisions_per_site_and_s_at_10_Pa": [7100.0, 6400.0, 5900.0], "log10_chance_per_collision": {"rev-vdW-DF2": [0.0, 0.0, 0.0], "r²SCAN+rVV10": [0.0, 0.0, 0.0], "optB88-vdW": [0.0, 0.0, 0.0], "RPBE": [0.0, 0.0, 0.0], "range": [0.0, 0.0, 0.0], "range_without_RPBE": [0.0, 0.0, 0.0]}}}, "in_rev-vdW-DF2": {"apart": {"CoCl2*": "Co to 4 Co and 3 Si; Cl to 1 Co (×2)", "CoCl*": "Co to 4 Co and 3 Si; Cl to 1 Co", "Cl*": "Cl to 2 Co"}, "along_the_path": {"before": {"eV_against_the_top_on_the_structures_mesh": -0.48, "parting_Co1–Cl2_Å": 2.28, "bonded": "Co to 4 Co and 3 Si; Cl to 1 Co (×2)"}, "top": {"eV_against_the_top_on_the_structures_mesh": 0.0, "parting_Co1–Cl2_Å": 3.49, "bonded": "Co to 4 Co and 3 Si; Cl to 1 Co (×2)"}, "after": {"eV_against_the_top_on_the_structures_mesh": -0.1, "parting_Co1–Cl2_Å": 3.98, "bonded": "Co to 4 Co and 3 Si; Cl to 1 Co and 1 Si; Cl to 1 Co"}}, "at_the_top": {"bonds_to_the_slab_Å": {"Co1–Co(s)": [2.43], "Co1–Co(l)": [2.44, 2.45, 2.46], "Co1–Si(s)": [2.54, 2.61, 2.66], "Cl2–Co(l)": [2.2], "Cl3–Co(l)": [2.31]}, "own_bonds_Å": {"Co1–Cl3": 2.21}, "bader_charge_e": -0.66, "bader_charges_e": {"Co1": 0.35, "Cl2": -0.51, "Cl3": -0.5}, "work_function_eV": {"the_layer_alone": 4.79, "with_it": 5.42}, "moment_of_the_cell_μB": 3.12, "wavenumbers_cm-1": "66i 55 67 112 121 165 190 268 327", "structure_Å": "Co1 0.00 0.00 1.40; Cl2 -2.99 1.57 2.31; Cl3 -0.01 -1.78 2.70; Co(s) -0.06 0.02 -1.02; Si(s) -1.93 -1.10 -0.07; Si(s) 1.87 -1.12 -0.03; Si(s) -0.03 2.22 0.18; Co(l) -0.04 -2.26 0.44; Co(l) 1.88 1.09 0.29; Co(l) -1.96 1.10 0.42"}}, "doubts": ["Some of these results are doubtful; see the notes after them."], "notes_on_the_results": {"doubts": ["Cl* has a moment in r²SCAN+rVV10 that differs from rev-vdW-DF2's by over 2 μB, so that energy may include the slab's own magnetism.", "The layer alone has a moment in r²SCAN+rVV10 that differs from rev-vdW-DF2's by over 2 μB, so that energy may include the slab's own magnetism."]}, "run_times": ["a search for a fragment's layers with the learned potential PET-MAD (134 atoms): 1,951 s on 16 vCPUs (AMD EPYC).", "anneals by molecular dynamics, and relaxations with a learned potential, and not DFT (114 atoms): 98 s on one shared H100.", "relaxations with a learned potential, and not DFT (114 atoms): 1 s on one shared H100.", "rev-vdW-DF2 relaxation of a slab in our DFT code, 4 runs (114 atoms): 121 to 277 s each on 16 vCPUs (AMD EPYC).", "rev-vdW-DF2 single point on a slab in our DFT code, with a search for lower electronic states, 2 runs (114 atoms): 68 to 420 s each on 16 vCPUs (AMD EPYC, Intel Xeon).", "a search for a fragment's poses with the learned potential PET-MAD (117 atoms): 1,717 s on 16 vCPUs (Intel Xeon).", "a search for a step's saddles with the learned potential PET-MAD (117 atoms): 947 s on 16 vCPUs (Intel Xeon).", "rev-vdW-DF2 search for a saddle and its ends in our DFT code, with the learned potential PET-MAD choosing the steps (117 atoms): 2,903 s on 16 vCPUs (Intel Xeon).", "r²SCAN+rVV10 single point on a slab in our DFT code, with a search for lower electronic states (114 atoms): 173 s on 16 vCPUs (AMD EPYC).", "optB88-vdW single point on a slab in our DFT code, with a search for lower electronic states (114 atoms): 67 s on 16 vCPUs (AMD EPYC).", "RPBE single point on a slab in our DFT code, with a search for lower electronic states (114 atoms): 55 s on 16 vCPUs (AMD EPYC).", "r²SCAN+rVV10 single point on a slab in our DFT code, with a search for lower electronic states, 2 runs (114 to 117 atoms): 488 to 503 s each on 32 vCPUs (AMD EPYC, Intel Xeon).", "rev-vdW-DF2 single point on a slab in our DFT code, with a search for lower electronic states (117 atoms): 461 s on 32 vCPUs (Intel Xeon).", "optB88-vdW single point on a slab in our DFT code, with a search for lower electronic states (117 atoms): 233 s on 32 vCPUs (AMD EPYC).", "RPBE single point on a slab in our DFT code, with a search for lower electronic states (117 atoms): 297 s on 32 vCPUs (Intel Xeon).", "rev-vdW-DF2 force constants of an adsorbate by finite differences in our DFT code (117 atoms): 586 s on 16 vCPUs (AMD EPYC)."]}